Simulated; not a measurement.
{"series": "Ions by the loss of Cl from MCl5(AsH3), in the gas", "what_changes": "the central atom, M", "about": "These values are gathered from the members' own records, and the series may have further members that aren't given here. A pair of members is compared in the methods that have both. The methods disagree on it if two put it in opposite orders, each by more than any stated margin, and it's otherwise too close to tell if one is within that margin. Signs are counted likewise. A percentage is null where the mean size is within the margin. Agreement between methods doesn't show that they're right.", "quantities": [{"quantity": "the threshold at 0 K of dissociative attachment, with the electron on what is lost, in eV"}, {"quantity": "the threshold at 0 K of dissociative ionisation, in eV", "methods_and_checks": ["A threshold is the least energy that an electron has to bring for the parts at rest, with no barrier or resonance calculated, and a negative one means that the step gives out energy. Single points in PySCF, in a triple-zeta basis with diffuse functions (quadruple zeta for CCSD(T)), on ωB97X-D3(BJ) structures, with a shared spin–orbit shift and, unless the value is vertical, zero-point energy. A member may never have been made. Each ion has the lowest form that any start reached. Other isomers weren't searched for, and may lie lower. The check that follows covers only the members that are marked as within it. On 16 measured thresholds of dissociative ionisation (of halomethanes, three hydrides and three carbonyls), ωB97M-V is off by a mean of 0.25 eV (2.1%), which passes the limit of 3% that was set beforehand, as do its trends."], "members": [{"member": "e⁻ + NbCl5(AsH3) → NbCl4(AsH3)⁺ + Cl + 2 e⁻", "ωB97M-V": 10.37, "PBE0-D3(BJ)": 10.33, "r²SCAN-D4": 10.37, "B2GP-PLYP-D3(BJ)": 10.34, "CCSD(T)": 10.34}, {"member": "e⁻ + TaCl5(AsH3) → TaCl4(AsH3)⁺ + Cl + 2 e⁻", "ωB97M-V": 10.51, "PBE0-D3(BJ)": 10.45, "r²SCAN-D4": 10.48, "B2GP-PLYP-D3(BJ)": 10.48, "CCSD(T)": 10.47}, {"member": "e⁻ + MoCl5(AsH3) → MoCl4(AsH3)⁺ + Cl + 2 e⁻", "ωB97M-V": 10.22, "PBE0-D3(BJ)": 10.18, "r²SCAN-D4": 10.19, "B2GP-PLYP-D3(BJ)": 10.2}, {"member": "e⁻ + WCl5(AsH3) → WCl4(AsH3)⁺ + Cl + 2 e⁻", "ωB97M-V": 10.39, "PBE0-D3(BJ)": 10.35, "r²SCAN-D4": 10.37, "B2GP-PLYP-D3(BJ)": 10.36}], "agreement": {"margin": 0.05, "all methods": {"on_each_member's_sign": {"agree": 4, "disagree": 0}, "on_each_pair's_order": {"agree": 5, "disagree": 0, "too_close_to_tell": 1}}, "PBE0-D3(BJ) against ωB97M-V": {"on_each_member's_sign": {"agree": 4, "disagree": 0}, "on_each_pair's_order": {"agree": 5, "disagree": 0, "too_close_to_tell": 1}, "mean_difference": -0.045, "mean_absolute_difference_as_percent_of_the_mean_size": 0.4, "mean_absolute_difference_in_changes_between_members_as_percent_of_their_mean_size": 6.7}, "r²SCAN-D4 against ωB97M-V": {"on_each_member's_sign": {"agree": 4, "disagree": 0}, "on_each_pair's_order": {"agree": 5, "disagree": 0, "too_close_to_tell": 1}, "mean_difference": -0.02, "mean_absolute_difference_as_percent_of_the_mean_size": 0.2, "mean_absolute_difference_in_changes_between_members_as_percent_of_their_mean_size": 11.2}, "B2GP-PLYP-D3(BJ) against ωB97M-V": {"on_each_member's_sign": {"agree": 4, "disagree": 0}, "on_each_pair's_order": {"agree": 5, "disagree": 0, "too_close_to_tell": 1}, "mean_difference": -0.0275, "mean_absolute_difference_as_percent_of_the_mean_size": 0.3, "mean_absolute_difference_in_changes_between_members_as_percent_of_their_mean_size": 3.4}, "CCSD(T) against ωB97M-V": {"on_each_member's_sign": {"agree": 2, "disagree": 0}, "on_each_pair's_order": {"agree": 1, "disagree": 0}, "mean_difference": -0.035, "mean_absolute_difference_as_percent_of_the_mean_size": 0.3, "mean_absolute_difference_in_changes_between_members_as_percent_of_their_mean_size": 7.1}}}, {"quantity": "the threshold at 0 K of dissociative attachment, with the electron on what remains, in eV"}]}